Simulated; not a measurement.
{"material": "amorphous As₁₇Ge₁₀Se₇₃", "family": "infrared chalcogenide glasses", "design": {"base": "Se", "second": "Ge", "second_percent": 10, "third": "As", "third_percent": 17, "fourth": null, "fourth_percent": 0}, "nominal_atomic_percent": {"As": 17.0, "Ge": 10.0, "Se": 73.0}, "method": "A learned potential (a NEP) cooled 6 melts of about 100 atoms (starting temperature 1200 K) at 0.7 K/ps, under 0.3 GPa, and another, PET-MAD, annealed them. r²SCAN+rVV10 then relaxed each glass's atoms and volume at 0 K. The melts were cooled under a load, which was chosen to bring six trial glasses near their measured densities. So fast a quench leaves more disorder than a real glass has, and the composition may really crystallise or unmix. VASP then calculated the cells in r²SCAN+rVV10 at one k-point, without spin. A cell counts as relaxed if no force is over 0.15 eV/Å. A learned potential proposes how the ions follow a strain or a field, and directions in which it slides are pinned. That can leave one cell's modulus a fifth too high. The moduli are Voigt's averages, an upper bound. Neighbours are counted within 0.4 Å of the sum of their covalent radii but not across four-membered rings, and their means are over the atoms. The mean bond length averages each kind of bond's median. The formation energy is from the elements' crystals and molecules, whose runs had their own cutoff and k-meshes, with no correction. The electrons' responses are plain r²SCAN's. The spectrum is of independent electrons on a finer mesh, with the empty bands raised by HSE06's shift. Tauc's line is fitted where α is 100,000 to 400,000 per cm. The index is at 1550 nm, from that spectrum alone. The index leaves out the defects' absorption, below the Tauc gap or under 0.25 eV in r²SCAN. A nearly gapless cell's index can be a fifth from the others'.", "check_against_measurements": {"summary": "Against measurements on chalcogenide films and glasses, this method's mean error, and its root-mean-square error in a change, were: density 3% low and 4% (32 cases, and 1 with no value); Young's modulus 14% low and 20% (32 cases); index 7% high and 11% (18 cases); dielectric constant κ 4% high and 24% (8 cases, and 2 with no value); Tauc gap 22% low and 29% (27 cases). Over amorphous materials of all sorts, they were 1% high and 2% for 50 bond lengths, and 1% high and 13% for 53 coordination numbers. Between like materials the Tauc gap did no better than predicting no change. There were too few cases to judge dielectric constant κ. No formation energy or thermal conductivity was compared.", "properties": {"density": {"bar": "met", "least_change_taken_as_resolved": "10%"}, "Young's modulus": {"bar": "missed, with an error in a change of 20%, against a bar of 13% and 44% for predicting no change", "least_change_taken_as_resolved": "22%"}, "refractive index": {"bar": "missed, with an error in a change of 11%, against a bar of 3.5% and 22% for predicting no change", "least_change_taken_as_resolved": "13%"}, "mean bond length": {"bar": "missed, with an error in a change of 2.7% among films, against a bar of 2% and 22% for predicting no change", "least_change_taken_as_resolved": "4%"}, "mean coordination number": {"bar": "missed, with an error in a change of 13% (15% among films), against a bar of 10% and 69% for predicting no change", "least_change_taken_as_resolved": "17%"}}, "failed": {"Tauc gap, between like materials": "an error in a change of 29%, against a bar of 9% and 24% for predicting no change"}}, "remarks": ["Tauc's line is fitted to the cells' mean r²SCAN spectrum of independent electrons, raised by that much, where α is 100,000 to 400,000 cm⁻¹."], "density_g_per_cm3": {"mean": 4.26, "standard_error": 0.023, "cells": 6}, "youngs_modulus_gpa": {"mean": 13.079, "standard_error": 0.584, "cells": 6}, "refractive_index": {"mean": 2.625, "standard_error": 0.021, "cells": 4}, "static_dielectric_constant": {"mean": 9.123, "standard_error": 0.357, "cells": 4}, "tauc_gap_ev": {"mean": 1.663, "standard_error": 0.034, "cells": 4}, "mean_coordination": {"mean": 2.37, "standard_error": 0.0, "cells": 6}, "mean_bond_length_angstrom": {"mean": 2.395, "standard_error": 0.002, "cells": 6}, "formation_energy_ev_per_atom": {"mean": -0.059, "standard_error": 0.003, "cells": 6}, "reuss_lower_bound_on_youngs_modulus_gpa": 11.526, "neighbours": {"As": {"Se": {"number": 2.98, "median_distance_angstrom": 2.424}}, "Ge": {"Se": {"number": 4.0, "median_distance_angstrom": 2.382}}, "Se": {"As": {"number": 0.694, "median_distance_angstrom": 2.424}, "Ge": {"number": 0.548, "median_distance_angstrom": 2.382}, "Se": {"number": 0.758, "median_distance_angstrom": 2.361}}}, "spectrum": {"note": "Near and below the gap it includes the defect states that so fast a quench leaves.", "photon_energy_ev": [0.7, 1.2, 1.7, 2.2, 2.7, 3.2, 3.7, 4.2, 4.7], "epsilon_2": [0.0, 0.0, 0.219, 1.629, 4.163, 6.311, 7.555, 7.928, 7.854]}, "notes_on_the_results": {"remarks": ["HSE06's highest filled and lowest empty levels at Γ, which may be a defect's, lie 1.83, 1.53, 1.78, 1.71 eV apart in the cells. It puts the six levels on each side of the gap 0.59 eV further apart, on average, than r²SCAN does.", "The cells' own indices are 2.597, 2.673, 2.581, 2.649, and those cells' mean density is 4.268 g/cm³."]}, "run_times": ["melt and quench on a learned NEP in LAMMPS, and an anneal on PET-MAD-S 1.6, 6 runs (97 to 103 atoms): 718 to 913 s each on 4 vCPUs (AMD EPYC, Intel Xeon).", "r²SCAN+rVV10 relaxation in VASP, 6 runs (97 to 103 atoms): 572 to 2,299 s each on 16 vCPUs (AMD EPYC, Intel Xeon).", "r²SCAN response to a field in VASP, 4 runs (97 to 103 atoms): 2,281 to 2,802 s each on 16 vCPUs (AMD EPYC).", "r²SCAN+rVV10 force constants in VASP, 4 runs (97 to 103 atoms): 397 to 726 s each on 16 vCPUs (AMD EPYC, Intel Xeon).", "r²SCAN+rVV10 elastic constants in VASP, 6 runs (97 to 103 atoms): 616 to 2,345 s each on 16 vCPUs (AMD EPYC, Intel Xeon).", "HSE06 levels in VASP, 4 runs (97 to 103 atoms): 140 to 243 s each on 16 vCPUs (AMD EPYC, Intel Xeon).", "r²SCAN optical spectrum in VASP, 4 runs (97 to 103 atoms): 388 to 1,101 s each on 16 vCPUs (AMD EPYC, Intel Xeon)."]}